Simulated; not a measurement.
{"formula": "Mg3Hg2Se5", "space_group": "I-4m2", "property": "refractive index and optical absorption", "method": {"name": "r²SCAN+rVV10 by independent particles, moved to HSE06's gap, without excitons, local fields, phonons or spin–orbit coupling", "program": "dft", "known_error": "In our tests on 54 crystals with direct gaps over 1.2 eV, it missed the refractive index measured below the gap by 3% on average, while Abbe numbers were about a quarter too high, and absorption near the edge was often only half the measured."}, "notes": ["If p, d or f levels of Hg form a band edge, spin–orbit coupling mixes them, which can shrink the spread between polarisations.", "The onsets share the error of HSE06's gap. In our tests on 150 semiconductors to which it gave 1 to 4 eV, HSE06 missed the measured gap by 0.3 eV on average, and was up to about 1 eV too narrow in ionic ones.", "The remaining notes are on the crystal's structure and ground state.", "Without spin–orbit coupling, a narrow gap in r²SCAN+rVV10 of a compound of Sb, Te, Hg or Tl can be too wide as well as too narrow."], "caution": "Some of these results are doubtful; see the notes after them.", "values": {"refractive_index_at_long_wavelengths": 2.48, "electronic_permittivity": 6.16, "refractive_index_at_589_nm": 2.67, "refractive_index_at_589_nm_by_polarisation": {"across c": 2.63, "along c": 2.76}, "birefringence_at_long_wavelengths": 0.034, "birefringence_at_589_nm": 0.128, "abbe_number": null, "onset_of_direct_absorption_at_1_per_μm_eV": 1.47, "onset_above_band_gap_eV": 0.03, "onset_of_direct_absorption_at_10_per_μm_eV": 2.37, "direct_absorption_at_589_nm_per_μm": 8.1, "efficiency_of_an_ideal_solar_cell_0.5_μm_thick_by_direct_absorption_percent": 31.2}, "structure": {"cell": {"a": 4.263, "c": 29.93}, "sites": [["Mg", "2a", 0, 0, 0], ["Mg", "4e", 0, 0, 0.4035], ["Hg", "4e", 0, 0, 0.1972], ["Se", "2c", 0, 0.5, 0.25], ["Se", "4f", 0, 0.5, 0.0483], ["Se", "4f", 0, 0.5, 0.6441]], "relaxed_in": "r²SCAN+rVV10", "starting_structure": "a calculated one, made by putting other elements into a structure from the Materials Project or the Crystallography Open Database and relaxing it with the learned potential PET-OMat"}, "ground_state": {"method": "r²SCAN+rVV10", "program": "dft", "energy_above_hull_meV_per_atom": 32, "magnetic_order": "none"}, "notes_on_the_results": {"notes": ["Every transition is moved up by 0.47 eV, which makes the least direct gap 1.45 eV, as in HSE06. That is also its band gap.", "The transition across r²SCAN+rVV10's least direct gap, at Γ, is allowed: its Kane energy 2|p|²/m is 4.2 eV, as a mean over polarisations (6.3 across c and 0.00 along c). That is summed over the 2 transitions within about 0.03 eV of the lowest.", "Some polarisation reaches 1 per μm at 1.46 eV, and at 1.74 eV all of them do, a spread of 0.28 eV. By axis, it is first reached at 1.46 eV across c and 1.74 eV along c.", "Up to 8 eV, the mean ε₂, smoothed, has peaks of 5.2 at 4.2 eV and 8.2 at 6.5 eV.", "Light of 589 nm lies above the direct gap, so the index there is the real part of a complex one, which we haven't tested and which can change fast with the wavelength. The mean index doesn't rise from 656 nm to 486, where it is 2.76 and 2.64, so it has no Abbe number.", "Sunlight (AM1.5G) offers 31.0 mA/cm² above the band gap of 1.45 eV, of which a film 500 nm thick on a mirror, with no reflection at its front, absorbs 29.5. With only the radiative loss of a perfect absorber with that gap, a film's efficiency would be 31.2%.", "Spin–orbit coupling, which is left out, narrows the least direct gap by 0.11 eV, and may move the onsets by as much."]}, "run_times": {"this_property": ["HSE06 single point with band energies (10 atoms, 81 k-points, bands at 1 k-point): 86 s on 16 vCPUs (AMD EPYC).", "r²SCAN+rVV10 single point with independent-particle optics, 2 runs (10 atoms, 128 k-points): 62 s (1 k-point for the optics, 16 empty bands) and 9.1 min (49 empty bands) on 4 vCPUs (AMD EPYC).", "Together these used 64 vCPU-minutes."]}}